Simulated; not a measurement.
{"property": "core-level binding energies and their shifts (XPS)", "surface": "bare In₀.₅Ga₀.₅As(110)", "species": "SiMe3(NMe2) ((dimethylamino)trimethylsilane), adsorbed whole. Its N is bonded to 1 In of the surface.", "structure_from": "r²SCAN+rVV10 in our DFT code relaxed it, after a search with a learned potential. It's the lowest structure found in which the adsorbate stays whole, and its reactions, which may lead lower, weren't searched for. In that functional it lies at -1.15 eV from the clean slab and the free adsorbate.", "series": ["Core levels after adsorption of trimethylsilyl compounds, Me3SiX, on bare In₀.₅Ga₀.₅As(110), changing the group X", "Core levels after adsorption of SiMe3(NMe2) on the bare (110) faces of zinc-blende semiconductors, changing the compound"], "slab": "The slab was cut from the bulk crystal, with 5 atomic layers and a bare, relaxed back. The lowest 2 are held. Here its cell has 30 As, 15 In, 15 Ga, Si, 5 C, 15 H and N in all, on 1.46 nm², which makes 0.69 of the added species per nm². The alloy is modelled as ordered, with alternate cube planes of In and Ga, so that the two alternate along the face's chains.", "definition": "A binding energy is the energy that takes one electron out of that atom's core shell, with the other electrons relaxed and the nuclei held, as in the main line of an X-ray photoelectron spectrum (XPS). It counts from the clean face's vacuum level, with the substrate's own lines held where they are on the clean face, as spectra are aligned in practice. A measured spectrum counts from the sample's Fermi level, and so lies several eV lower, so it's the distances between the lines here, the substrate's included, that compare with one. A shift is this line less the other, so that a positive one is a higher binding energy. Its initial-state part is the change in the depth of the shell's Kohn–Sham level without a hole, and its final-state part is the rest, which is negative where the hole is better screened. Satellites, multiplets and vibrations are left out.", "method": "Plane-wave PAW DFT in VASP 6.6.1, in r²SCAN, HSE06 and PBEsol, all on that one structure, with a cutoff of 450 eV, real-space projectors, Gaussian smearing of 0.05 eV, a shifted 2×2 mesh, and the Coulomb kernel cut off across the vacuum. The PAW files are As_GW, In_d, Ga_d, Si_GW, C, H and N_GW. Each energy is the difference of two self-consistent total energies, with and without the hole (ΔSCF). The hole is spherical and has no spin, and the rest of the core is frozen. The runs have no spin. The electron leaves the slab. Our own classical correction turns the thin slab, with a hole in every cell, into a thick solid with one hole. It treats the hole as a charge in a layered dielectric (after Komsa and Pasquarello, Phys. Rev. Lett. 110, 095505, 2013), whose permittivity is the slab's own answer to a field in r²SCAN. With a hole the bands' fillings are held, with few or no empty bands, so VASP's warnings of too few bands and of their order are expected. The energy is minimised until a step gains under 3 meV, or for at most 16 steps (twice, if those still gain over 30), in PBEsol from the ground state's orbitals, and then in each other functional from the last one's. That aims at the state which grows out of the ground state, though where the hole pulls an empty level down, electrons can drift into it. HSE06 took one point of that mesh, plus r²SCAN's change from there to the whole mesh. Charges are Bader's, from critic2, and count the hole's own. They're only a rough guide to a shift, since a hole makes its atom's basin swell, and the border between two atoms of one element moves easily. So a species' gain of Bader electrons overstates what the hole draws from the slab, most of all where its atom is bonded to the surface. A bond here is a distance within about 0.4 Å of the sum of two covalent radii.", "scale": "The calculation gives only differences, so each functional is made to match one measured line of each element, which no shift depends on: Si 2p3/2 at 107.1 eV in SiH4 gas (our estimate from the 107.3 eV that Ozaki et al., 2016 give for Si 2p, which we take for the doublet's centre); N 1s at 405.52 eV in NH3 gas (as given by Jana and Herbert, 2023); C 1s at 290.84 eV in CH4 gas (as given by Wang and Chong, 2025); In 3d5/2 at 443.9 eV from the Fermi level in indium (as given by the X-Ray Data Booklet), with HSE06 made to match r²SCAN on InMe3 gas instead; As 3d5/2 at 41.7 eV from the Fermi level in arsenic (as given by the X-Ray Data Booklet), with HSE06 made to match r²SCAN on AsH3 gas instead; Ga 2p3/2 at 1116.4 eV from the Fermi level in gallium (as given by the X-Ray Data Booklet), with HSE06 made to match r²SCAN on GaMe3 gas instead. ", "known_errors": "Our lab check was on bare and ended faces of Si, Ge, diamond and SiC, small organic molecules on Si and Ge, and bare III–V faces. r²SCAN missed 31 measured shifts between two lines of one element in one sample by 0.12 eV on average, or 25% of their mean size (HSE06 by 0.12 eV and PBEsol by 0.14 eV), and by 0.6 at most, and had the right sign in 24 of the 25 of 0.2 eV or more. It missed 6 distances between lines of unlike elements by 0.17 eV on average, or 0.06% (HSE06 by 0.16 eV and PBEsol by 0.24 eV), and by 0.3 at most. In a change of those from one species or surface to another it missed by 0.23 eV, or 25% of the changes' mean size. That met our own marks. It had no case like this one, with such a species on this sort of substrate, so these values' errors may be larger. The scale of In, As and Ga is set in a metallic crystal, and carries over to other materials less well. On such scales r²SCAN's binding energies of gases were off from measurements by -0.1 to +0.1 eV for Sn, -1.2 to -0.3 eV for Ti, -1.1 to -0.3 eV for Cr, +0.3 to +0.4 eV for Fe and +0.2 to +0.9 eV for Co (at most 0.3%), and no other element was tested. A distance between such a line and another element's has that error too, and shifts between like compounds should be surer. On the molecules by which we chose the PAW files, r²SCAN's shifts differed on average from those of all-electron PySCF, whose whole core relaxes, by 0.18 eV for Si (7%; 6 molecules; 0.11 eV in the final-state part alone), 0.04 eV for N (1%; 8 molecules; 0.02 eV in the final-state part alone), 0.05 eV for C (1%; 10 molecules; 0.03 eV in the final-state part alone), 0.04 eV for In (2%; 3 molecules; 0.08 eV in the final-state part alone), 0.07 eV for As (3%; 3 molecules; 0.03 eV in the final-state part alone) and 0.04 eV for Ga (2%; 4 molecules; 0.29 eV in the final-state part alone). In tests on a few insulators and semiconductors, a line moved by 0.03 eV on average and 0.16 at most with the holes twice as far apart, at the same coverage (21 holes, in PBEsol); by 0.03 eV on average and 0.10 at most with a thicker slab (9 holes, in PBEsol); by 0.01 eV on average and 0.08 at most with a finer k-mesh (15 holes, in PBEsol); by 0.03 eV on average and 0.13 at most with a cutoff of 600 eV and exact projectors (9 holes, in r²SCAN). Between our thin slabs of one compound, the distance of the substrate's own lines from each other varies by up to about 0.4 eV (0.7 in SrTiO₃). No shift of a surface species from a free molecule was checked against measurements, and such a one also has the error of the face's vacuum level. The lines are for this coverage, and include the field of the species in the other cells. In three PBEsol tests outside metals, a quarter of the coverage moved a line by 0.14 to 0.37 eV, or 14 to 27% of the species' change to the vacuum level. A line also depends on its structure: bonds 0.02 Å shorter moved one molecule's Hf 4f by 0.22 eV.", "substrate": {"about": "Its own lines are of a hole on one atom near the clean slab's middle, which is only 4 Å under its outermost atoms, moved by their initial-state shifts to the mean of that element's atoms there.", "binding_energy_eV": {"In 3d5/2": {"r²SCAN": 449.01, "HSE06": 448.97, "PBEsol": 448.91}, "Ga 2p3/2": {"r²SCAN": 1121.79, "HSE06": 1121.81, "PBEsol": 1121.62}, "As 3d5/2": {"r²SCAN": 45.48, "HSE06": 45.52, "PBEsol": 45.56}}, "electronic_permittivity_in_the_slab's_middle_in_r²SCAN": 12.3, "change_of_the_vacuum_level_from_the_clean_face's_in_r²SCAN_eV": -0.84}, "lines": [{"line": "Si 2p3/2", "atom": "Si1", "which_is": "Si in SiMe3(NMe2), bonded to N and 3 C", "atoms_like_it_with_itself": 1, "bond_lengths_ang": {"N": [1.82], "C": [1.86, 1.86, 1.87]}, "height_over_the_clean_face's_outermost_heavy_atom_ang": 3.2, "binding_energy_eV": {"r²SCAN": 106.07, "HSE06": 106.08, "PBEsol": 106.01}, "shifts": [{"from": "free SiMe3(NMe2)'s Si bonded to N and 3 C", "eV": {"r²SCAN": 0.21, "HSE06": 0.2, "PBEsol": 0.15}, "initial-state_part_in_r²SCAN_eV": 1.48, "final-state_part_in_r²SCAN_eV": -1.27}], "in_r²SCAN": {"bader_charge_without_and_with_the_hole_e": [2.84, 2.07], "species'_gain_of_bader_electrons_with_the_hole": 0.14, "correction_for_the_hole's_images_already_included_eV": 2.71}}, {"line": "N 1s", "atom": "N2", "which_is": "N in SiMe3(NMe2), bonded to 2 C and Si, and to In of the surface", "atoms_like_it_with_itself": 1, "bond_lengths_ang": {"C": [1.48, 1.48], "Si": [1.82], "surface In": [2.4]}, "height_over_the_clean_face's_outermost_heavy_atom_ang": 1.7, "binding_energy_eV": {"r²SCAN": 404.11, "HSE06": 404.16, "PBEsol": 404.2}, "shifts": [{"from": "free SiMe3(NMe2)'s N bonded to 2 C and Si", "eV": {"r²SCAN": 0.38, "HSE06": 0.39, "PBEsol": 0.31}, "initial-state_part_in_r²SCAN_eV": 2.41, "final-state_part_in_r²SCAN_eV": -2.03}], "in_r²SCAN": {"bader_charge_without_and_with_the_hole_e": [-1.46, -1.31], "species'_gain_of_bader_electrons_with_the_hole": 0.23, "correction_for_the_hole's_images_already_included_eV": 2.44}}, {"line": "C 1s", "atom": "C3", "which_is": "C in SiMe3(NMe2), bonded to 3 H and N", "atoms_like_it_with_itself": 2, "bond_lengths_ang": {"H": [1.09, 1.09, 1.1], "N": [1.48]}, "height_over_the_clean_face's_outermost_heavy_atom_ang": 1.6, "binding_energy_eV": {"r²SCAN": 290.55, "HSE06": 290.55, "PBEsol": 290.44}, "shifts": [{"from": "free SiMe3(NMe2)'s C bonded to 3 H and N", "eV": {"r²SCAN": -0.61, "HSE06": -0.62, "PBEsol": -0.7}, "initial-state_part_in_r²SCAN_eV": 1.24, "final-state_part_in_r²SCAN_eV": -1.85}], "in_r²SCAN": {"bader_charge_without_and_with_the_hole_e": [0.29, -0.8], "species'_gain_of_bader_electrons_with_the_hole": 0.17, "range_of_the_like_atoms'_initial-state_shifts_from_this_one_eV": [0.0, 0.05], "correction_for_the_hole's_images_already_included_eV": 2.39}}, {"line": "C 1s", "atom": "C4", "which_is": "C in SiMe3(NMe2), bonded to 3 H and Si", "atoms_like_it_with_itself": 3, "bond_lengths_ang": {"H": [1.09, 1.09, 1.09], "Si": [1.86]}, "height_over_the_clean_face's_outermost_heavy_atom_ang": 3.3, "binding_energy_eV": {"r²SCAN": 289.46, "HSE06": 289.48, "PBEsol": 289.46}, "shifts": [{"from": "free SiMe3(NMe2)'s C bonded to 3 H and Si", "eV": {"r²SCAN": -0.21, "HSE06": -0.22, "PBEsol": -0.28}, "initial-state_part_in_r²SCAN_eV": 1.09, "final-state_part_in_r²SCAN_eV": -1.3}], "in_r²SCAN": {"bader_charge_without_and_with_the_hole_e": [-0.8, -1.41], "species'_gain_of_bader_electrons_with_the_hole": 0.13, "range_of_the_like_atoms'_initial-state_shifts_from_this_one_eV": [-0.03, 0.13], "correction_for_the_hole's_images_already_included_eV": 2.71}}, {"line": "In 3d5/2", "atom": "In5", "which_is": "surface In bonded to 3 As, and to N of the species", "atoms_like_it_with_itself": 1, "bond_lengths_ang": {"As": [2.62, 2.63, 2.66], "species N": [2.4]}, "height_over_the_clean_face's_outermost_heavy_atom_ang": -0.4, "binding_energy_eV": {"r²SCAN": 449.14, "HSE06": 449.13, "PBEsol": 449.01}, "shifts": [{"from": "the substrate's own line", "eV": {"r²SCAN": 0.13, "HSE06": 0.16, "PBEsol": 0.1}, "initial-state_part_in_r²SCAN_eV": -0.05, "final-state_part_in_r²SCAN_eV": 0.18}], "in_r²SCAN": {"bader_charge_without_and_with_the_hole_e": [0.88, 0.98], "correction_for_the_hole's_images_already_included_eV": 2.11}}], "agreement_of_the_functionals": {"shifts_whose_sign_they_agree_on": 5, "shifts_whose_sign_they_disagree_on": 0, "their_mean_span": "0.07 eV, or 23% of the shifts' mean size"}, "clean_face's_top_atoms'_binding_energies_in_r²SCAN_eV": ["In bonded to 3 As, 0.7 Å deep: 449.34"], "structure": {"about": "In Å, with z along the outward normal. The atoms with lines are numbered, and the rest of the species and the slab's nearest atoms follow.", "cell_ang": [[10.16, 0.0, 0.0], [-0.061, 14.347, 0.0], [0.0, 0.0, 25.0]], "atoms": ["Si1 0.00 0.00 0.00", "N2 -1.02 -0.44 -1.44", "C3 -1.14 -1.90 -1.60", "C4 1.37 -1.25 0.18", "In5 -0.17 0.30 -3.56", "H 2.03 -0.92 0.99", "H 0.99 -2.23 0.45", "H 1.98 -1.34 -0.72", "C 0.64 1.73 -0.21", "H 1.13 2.04 0.72", "H -0.16 2.45 -0.41", "H 1.37 1.80 -1.01", "C -1.09 -0.10 1.52", "H -1.85 0.68 1.55", "H -0.46 0.02 2.41", "H -1.59 -1.06 1.61", "C -2.37 0.15 -1.31", "H -0.16 -2.34 -1.82", "H -1.80 -2.12 -2.44", "H -1.55 -2.39 -0.71", "H -2.30 1.22 -1.11", "H -2.94 -0.34 -0.51", "H -2.93 0.01 -2.24", "As -1.10 2.75 -3.42", "As 2.41 -0.08 -3.22", "As -1.22 -1.16 -5.52", "As -4.53 -2.21 -3.38", "As -1.05 -4.96 -3.20", "Ga -3.44 2.68 -4.03", "In -3.51 -4.54 -3.92"]}, "run_times": ["the ground state of a slab in VASP, in PBEsol and then r²SCAN, with its answer to a field (82 atoms): 1,924 s on 16 vCPUs (Intel Xeon).", "the ground state of a slab in VASP, in PBEsol and then r²SCAN and then HSE06 (82 atoms): 1,486 s on 16 vCPUs (AMD EPYC).", "a core hole of a slab in VASP, in PBEsol and then r²SCAN, 5 runs (82 atoms): 570 to 709 s each on 16 vCPUs (AMD EPYC, Intel Xeon).", "a core hole of a slab in VASP, in PBEsol and then r²SCAN and then HSE06, 5 runs (82 atoms): 1,192 to 1,915 s each on 16 vCPUs (AMD EPYC, Intel Xeon)."]}